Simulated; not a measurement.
{"formula": "ZnGa2Te2Se2", "space_group": "P1", "property": "infrared spectrum", "method": {"name": "r²SCAN+rVV10, from the harmonic vibrations at Γ and the Born charges, with the response to a field in r²SCAN", "program": "dft", "known_error": "In our tests of r²SCAN on 200 measured infrared and Raman lines of 41 crystals, half of the frequencies were within 1.6% and nine in ten within 7%, soft ones worst, but no intensity was compared with a measurement."}, "notes": ["By symmetry, the optical modes are 18A, seen in both Raman and infrared spectra.", "Only a few kinds of bond are examined in naming a mode's motion, so it may also stretch others.", "The lines are at their harmonic, transverse frequencies. Stability away from Γ wasn't calculated. Intensities are areas, averaged over directions and for a mole of the formula as it's written. A relative one has the largest as 100. Only the main shares of the kinetic energy are given.", "The values leave out spin–orbit coupling.", "The remaining notes are on the crystal's structure and ground state.", "The gap in r²SCAN+rVV10 is typically 20 to 30% too narrow, by our tests.", "With spin–orbit coupling a gap in r²SCAN+rVV10 is usually too narrow, so it needn't be nearer the real one than the gap without."], "caution": "Some of these results are doubtful; see the notes after them.", "structure": {"cell": {"a": 5.717, "b": 5.787, "c": 6.928, "alpha": 113.6, "beta": 113.98, "gamma": 90.07}, "sites": [["Zn", "1a", 0, 0, 0], ["Ga", "1a", 0.2722, 0.7675, 0.4973], ["Ga", "1a", 0.4993, 0.535, 0.9952], ["Te", "1a", 0.0995, 0.1506, 0.7246], ["Te", "1a", 0.868, 0.3905, 0.2714], ["Se", "1a", 0.3942, 0.9025, 0.2544], ["Se", "1a", 0.6319, 0.6291, 0.7386]], "relaxed_in": "r²SCAN+rVV10", "starting_structure": "a calculated one from the Open Quantum Materials Database"}, "values": {"infrared_active_lines": 18, "strongest_line_cm-1": 197, "its_intensity_km_per_mol": 212, "total_intensity_km_per_mol": 1260, "highest_polar_longitudinal_frequency_cm-1": 259, "lines": [{"frequency_cm-1": 69, "symmetry": "A", "relative_intensity": 2, "raman_active": true, "kinetic_energy": "Te 49%, Se 18%, Zn 17%"}, {"frequency_cm-1": 71, "symmetry": "A", "relative_intensity": 2, "raman_active": true, "kinetic_energy": "Te 38%, Se 25%, Zn 20%"}, {"frequency_cm-1": 83, "symmetry": "A", "relative_intensity": 0, "raman_active": true, "kinetic_energy": "Zn 30%, Te 27%, Ga 25%"}, {"frequency_cm-1": 91, "symmetry": "A", "relative_intensity": 0, "raman_active": true, "kinetic_energy": "Ga 34%, Te 30%, Se 27%"}, {"frequency_cm-1": 92, "symmetry": "A", "relative_intensity": 0, "raman_active": true, "kinetic_energy": "Te 43%, Ga 26%, Se 18%"}, {"frequency_cm-1": 113, "symmetry": "A", "relative_intensity": 17, "raman_active": true, "kinetic_energy": "Se 47%, Ga 30%, Te 23%"}, {"frequency_cm-1": 125, "symmetry": "A", "relative_intensity": 0, "raman_active": true, "kinetic_energy": "Se 56%, Te 41%"}, {"frequency_cm-1": 155, "symmetry": "A", "relative_intensity": 7, "raman_active": true, "kinetic_energy": "Te 56%, Se 31%"}, {"frequency_cm-1": 170, "symmetry": "A", "relative_intensity": 2, "raman_active": true, "kinetic_energy": "Te 51%, Se 32%"}, {"frequency_cm-1": 176, "symmetry": "A", "relative_intensity": 41, "raman_active": true, "kinetic_energy": "Zn 58%, Te 31%"}, {"frequency_cm-1": 185, "symmetry": "A", "relative_intensity": 36, "raman_active": true, "kinetic_energy": "Zn 45%, Se 44%", "motion": "stretches Zn–Se"}, {"frequency_cm-1": 197, "symmetry": "A", "relative_intensity": 100, "raman_active": true, "kinetic_energy": "Ga 59%, Te 32%"}, {"frequency_cm-1": 205, "symmetry": "A", "relative_intensity": 18, "raman_active": true, "kinetic_energy": "Zn 35%, Se 26%, Ga 20%", "motion": "stretches Zn–Se"}, {"frequency_cm-1": 214, "symmetry": "A", "relative_intensity": 57, "raman_active": true, "kinetic_energy": "Ga 52%, Se 20%, Zn 16%"}, {"frequency_cm-1": 220, "symmetry": "A", "relative_intensity": 98, "raman_active": true, "kinetic_energy": "Ga 51%, Se 43%", "motion": "stretches Ga–Se"}, {"frequency_cm-1": 228, "symmetry": "A", "relative_intensity": 57, "raman_active": true, "kinetic_energy": "Ga 65%, Se 28%", "motion": "stretches Ga–Se"}, {"frequency_cm-1": 234, "symmetry": "A", "relative_intensity": 98, "raman_active": true, "kinetic_energy": "Ga 57%, Se 40%", "motion": "stretches Ga–Se"}, {"frequency_cm-1": 242, "symmetry": "A", "relative_intensity": 59, "raman_active": true, "kinetic_energy": "Ga 61%, Se 35%", "motion": "stretches Ga–Se"}]}, "ground_state": {"method": "r²SCAN+rVV10", "program": "dft", "energy_above_hull_meV_per_atom": 15, "magnetic_order": "none"}, "notes_on_the_results": {"notes": ["The second strongest line, at 234 cm⁻¹, is 98% as strong as the strongest, so a small error could make them change places.", "The Born charges, as means over directions and each element's atoms, are 2.07 for Zn, 2.60 for Ga, −1.51 for Te and −2.12 for Se. A line's dipole needn't follow from the mean Born charges, since their principal values run from −2.04 to −0.60 for Te and from −2.74 to −1.16 for Se."]}, "run_times": {"this_property": ["r²SCAN+rVV10 finite-difference Γ-point phonons with their ground state (7 atoms, 96 k-points): 2.4 min on 16 vCPUs (AMD EPYC).", "r²SCAN DFPT permittivity and Born charges with their ground state (7 atoms, 96 k-points, 294-point k-mesh for the density and further k-points of its own for the field's response): 2.7 min on 16 vCPUs (AMD EPYC).", "Together these used 83 vCPU-minutes."]}}